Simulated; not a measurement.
{"step": "WF2* → WF* + F*", "face": "W(110)", "about": "Part of a network of reactions for the thermal atomic layer deposition of W on itself. The slab was cut from the crystal at rev-vdW-DF2's lattice (a = 3.172 Å), and is 6.7 Å thick, with its lowest 50% of atoms held. In rev-vdW-DF2's tests of this slab with Cl, CO and an adatom, a finer k-mesh than the energies' moved an energy of adsorption by up to 0.04 eV (2.1%), a wider cell (where the site was the same) by 0.010 eV (0.5%), and more held layers by 0.02 eV (0.8%), where the percentages are of those energies' mean size.", "method": "Plane-wave PAW DFT in our DFT code. rev-vdW-DF2 made the structures and vibrations, from starts that learned potentials proposed, and r²SCAN+rVV10, optB88-vdW and RPBE are single points on those structures. optB88-vdW is close kin to rev-vdW-DF2, so their agreement shows little, and RPBE has no dispersion, so it binds large fragments too weakly. A star marks what is adsorbed. Each fragment is alone in its cell on a clean face, where a film that grows is crowded and rough. Energies are electronic, with no zero-point energy unless they say so. The slab is W64, with its lowest 32 atoms held, in a cell of 1.14 nm² by 22.5 Å, with a dipole correction. Its k-mesh is 3×3 for structures and 3×3 for energies, which are extrapolated from a Gaussian smearing of 0.2 eV. Each energy had a search for lower electronic states. rev-vdW-DF2's also tested for a magnet, and the other methods have spin only where it found one. Wavenumbers are with the slab held still, so by the reduced mass the stretch of a bond to one of its atoms is too low, by up to about half where that atom is much the lighter. Reactants and products are each at their lowest found, and apart, from runs that aren't among those timed here. Atoms count as bonded within 1.22 times the sum of their covalent radii plus 0.1 Å, and hollows of different stacking aren't told apart.", "search": "The learned potential PET-MAD began 18 scans and 40 guesses with the bonds half made, and refined the lowest, which it also tried at 24 other places. Another learned potential climbed from 32 copies of the lowest tops. DFT tried 2 of the lowest paths, and a lower one may exist. Moves between sites and conformers are taken to be faster than the step. One calculator jumped between all these structures, which is the likely cause of any warning on its trajectory's energy.", "known_errors": ["Against 15 barriers of small molecules on Ru, Rh, Ir and NiAl, derived from measurements (three are those of functionals that match molecular beams, one of them RPBE), the mean absolute error was 0.41 eV (46% of the mean size) in rev-vdW-DF2, 0.50 (55%) in r²SCAN+rVV10, 0.35 (39%) in optB88-vdW and 0.16 (18%) in RPBE. On average rev-vdW-DF2 put the 7 from the gas 0.56 eV (77%) too low, the 5 splittings on the surface 0.29 eV (31%) too low and the 3 recombinations 0.28 eV (22%) too high. In rev-vdW-DF2, 29 differences between them of over 0.2 eV (0.87 on average) were 58% off, and 86% had the right sign. So rev-vdW-DF2 missed our pass mark (0.2 eV and 25%, with differences under 50% off and 85% right in sign). RPBE met it. Trends between faces are barely tested. No measured case had a halogen, a precursor or a large ligand, or was on Mo or a silicide.", "In all 26 whole reactions that were checked against tabulated enthalpies (of metal halides, carbonyls and RuO₄), all four methods put the way from the gaseous precursor to the film too far uphill, by a mean 1.6 to 1.9 eV a molecule (47% to 57% of the mean size). Their spread doesn't show this error, and how it's shared among the steps is unknown.", "A random 162 steps were searched again on PET-MAD alone, about three times as hard and from another seed. In rev-vdW-DF2 its top was over 0.1 eV lower (about 14% of a typical barrier) in 24, and that much higher in 11. Only 10 of the lower ones were converged saddles that lead to the products, and those were at most 0.5 eV lower.", "As a test of the program alone, VASP made r²SCAN+rVV10 single points on the same structures for 1099 steps of smaller fragments without spin. Its barriers differed from our DFT code's by a mean 0.004 eV (0.6% of their mean size), and by at most 0.03."], "outcome": "The top is a saddle that was converged on DFT's forces, with a negative curvature along its mode. DFT relaxations from its two sides gave the structures before and after it. Those could stop at 0.05 eV/Å, so either may be a shelf and no true minimum.", "top_above_the_reactants_eV": {"rev-vdW-DF2": 0.71, "r²SCAN+rVV10": 0.79, "optB88-vdW": 0.71, "RPBE": 0.51, "range": "0.28 eV, 41% of their mean size (0.08 eV without RPBE)"}, "reaction_energy_eV": {"rev-vdW-DF2": 0.23, "r²SCAN+rVV10": 0.23, "optB88-vdW": 0.23, "RPBE": 0.08, "range": "0.15 eV, 78% of their mean size (0.00 eV without RPBE)", "signs": "agree"}, "rates": {"about": "By transition-state theory, at kT/h over the highest in free energy of the top and the two sides, with no tunnelling, diffusion or count of equivalent paths. Where two fragments meet, a constant is per site, and is to be multiplied by both coverages. The adsorbate's atoms vibrate harmonically on a rigid slab, with imaginary modes and those under 50 cm⁻¹ raised to that, which understates the entropy of what is loosely bound.", "°C": [200, 300, 400], "forward": {"rev-vdW-DF2_zero_point_change_to_the_top_eV": -0.02, "rev-vdW-DF2_prefactor_over_the_top_at_300_°C_per_s": "1.9e+13", "log10_rate_constant_per_s": {"rev-vdW-DF2": [5.8, 7.2, 8.1], "r²SCAN+rVV10": [5.0, 6.5, 7.5], "optB88-vdW": [5.9, 7.2, 8.2], "RPBE": [8.1, 9.0, 9.7], "range": [3.1, 2.5, 2.2], "range_without_RPBE": [0.9, 0.7, 0.7]}}, "backward": {"rev-vdW-DF2_zero_point_change_to_the_top_eV": -0.01, "rev-vdW-DF2_prefactor_over_the_top_at_300_°C_per_s": "3.5e+12", "log10_rate_constant_per_s": {"rev-vdW-DF2": [7.4, 8.3, 9.0], "r²SCAN+rVV10": [6.6, 7.6, 8.4], "optB88-vdW": [7.6, 8.4, 9.1], "RPBE": [8.0, 8.8, 9.4], "range": [1.4, 1.2, 1.0], "range_without_RPBE": [1.0, 0.8, 0.7]}}}, "in_rev-vdW-DF2": {"apart": {"WF2*": "W to 4 W; F to 1 W (×2)", "WF*": "W to 4 W", "F*": "F to 2 W"}, "along_the_path": {"before": {"eV_against_the_top_on_the_structures_mesh": -0.71, "parting_W1–F3_Å": 1.95, "bonded": "W to 4 W; F to 1 W (×2)"}, "top": {"eV_against_the_top_on_the_structures_mesh": 0.0, "parting_W1–F3_Å": 2.59, "bonded": "W to 4 W; F to 1 W"}, "after": {"eV_against_the_top_on_the_structures_mesh": -0.33, "parting_W1–F3_Å": 3.89, "bonded": "W to 4 W; F to 3 W"}}, "at_the_top": {"bonds_to_the_slab_Å": {"W1–W(s)": [2.54, 2.54, 2.64, 2.97], "F3–W(s)": [1.98]}, "own_bonds_Å": {"W1–F2": 1.89}, "bader_charge_e": -0.63, "bader_charges_e": {"W1": 0.7, "F2": -0.64, "F3": -0.68}, "work_function_eV": {"clean": 5.02, "with_it": 5.58}, "d_band_centre_of_the_bonded_atoms_when_clean_eV": 0.0, "largest_move_of_a_slab_atom_Å": 0.22, "wavenumbers_cm-1": "108i 54 59 114 133 141 167 464 616", "structure_Å": "W1 0.00 0.00 1.90; F2 0.29 -0.22 3.75; F3 -2.10 1.48 2.20; W(s) -1.16 -1.21 -0.01; W(s) -2.00 1.41 0.22; W(s) 1.59 -1.13 0.12; W(s) 0.75 1.50 -0.01"}}, "run_times": ["a search for a fragment's poses with the learned potential PET-MAD (67 atoms): 241 s on 16 vCPUs (AMD EPYC).", "a search for a step's saddles with the learned potential PET-MAD (67 atoms): 695 s on 16 vCPUs (AMD EPYC).", "rev-vdW-DF2 search for a saddle and its ends in our DFT code, with the learned potential PET-MAD choosing the steps (67 atoms): 1,754 s on 16 vCPUs (AMD EPYC).", "rev-vdW-DF2 relaxation of a slab in our DFT code (64 atoms): 78 s on 16 vCPUs (Intel Xeon).", "rev-vdW-DF2 single point on a slab in our DFT code, with a search for lower electronic states, 3 runs (64 to 67 atoms): 35 to 337 s each on 16 vCPUs (AMD EPYC).", "r²SCAN+rVV10 single point on a slab in our DFT code, with a search for lower electronic states, 2 runs (64 to 67 atoms): 191 to 196 s each on 16 vCPUs (AMD EPYC, Intel Xeon).", "optB88-vdW single point on a slab in our DFT code, with a search for lower electronic states, 2 runs (64 to 67 atoms): 45 to 75 s each on 16 vCPUs (AMD EPYC).", "RPBE single point on a slab in our DFT code, with a search for lower electronic states, 2 runs (64 to 67 atoms): 36 to 50 s each on 16 vCPUs (AMD EPYC, Intel Xeon).", "searches for saddles and their ends with a learned potential, and not DFT (67 atoms): 23 s on one shared H100.", "rev-vdW-DF2 force constants of an adsorbate by finite differences in our DFT code (67 atoms): 582 s on 16 vCPUs (AMD EPYC)."]}